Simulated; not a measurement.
{"property": "core-level binding energies and their shifts (XPS)", "surface": "amorphous SiO₂ with 4.1 F per nm²", "species": "triazole (1,2,4-triazole), adsorbed whole. 1 of its N is bonded to 1 Si of the surface.", "structure_from": "r²SCAN+rVV10 in our DFT code relaxed it, after a search with a learned potential. It's the lowest structure found in which the adsorbate stays whole, and its reactions, which may lead lower, weren't searched for. In that functional it lies at -0.64 eV from the clean slab and the free adsorbate.", "series": ["Core levels after adsorption of aromatic rings on amorphous SiO₂ with 4.1 F per nm², changing the ring", "Core levels after adsorption of triazole on amorphous SiO₂, changing how the surface is ended"], "slab": "The slab was cut from a glass that the learned potential PET-MAD-S 1.6 quenched from the melt, and that r²SCAN+rVV10 relaxed to zero stress. Its lower part is held, and the cut bonds there are capped with H or OH. That potential chose which silanols to condense, and annealed the top, and r²SCAN+rVV10 then chose among several forms. F took the place of every silanol's OH, and one Si bears two. Here its cell has 54 O, 29 Si, 9 H, 6 F, 2 C and 3 N in all, on 1.45 nm², which makes 0.69 of the added species per nm². This is one patch of 1.5 nm² of one glass, whose sites differ from each other and from other patches'. It has strained small rings, and hollows about 5 Å deep. Its highest filled level lies at its back. The clean face is metastable, as a rearranged form of a slab of 95 atoms lies about 1.6 eV lower in r²SCAN+rVV10.", "definition": "A binding energy is the energy that takes one electron out of that atom's core shell, with the other electrons relaxed and the nuclei held, as in the main line of an X-ray photoelectron spectrum (XPS). It counts from the clean face's vacuum level, with the substrate's own lines held where they are on the clean face, as spectra are aligned in practice. A measured spectrum counts from the sample's Fermi level, and so lies several eV lower, so it's the distances between the lines here, the substrate's included, that compare with one. A shift is this line less the other, so that a positive one is a higher binding energy. Its initial-state part is the change in the depth of the shell's Kohn–Sham level without a hole, and its final-state part is the rest, which is negative where the hole is better screened. Satellites, multiplets and vibrations are left out.", "method": "Plane-wave PAW DFT in VASP 6.6.1, in r²SCAN, HSE06 and PBEsol, all on that one structure, with a cutoff of 450 eV, real-space projectors, Gaussian smearing of 0.05 eV, the Γ point, and the Coulomb kernel cut off across the vacuum. The PAW files are O, Si_GW, H, F, C and N_GW. Each energy is the difference of two self-consistent total energies, with and without the hole (ΔSCF). The hole is spherical and has no spin, and the rest of the core is frozen. The runs have no spin. The electron leaves the slab. Our own classical correction turns the thin slab, with a hole in every cell, into a thick solid with one hole. It treats the hole as a charge in a layered dielectric (after Komsa and Pasquarello, Phys. Rev. Lett. 110, 095505, 2013), whose permittivity is the slab's own answer to a field in r²SCAN. With a hole the bands' fillings are held, with few or no empty bands, so VASP's warnings of too few bands and of their order are expected. The energy is minimised until a step gains under 3 meV, or for at most 16 steps (twice, if those still gain over 30), in PBEsol from the ground state's orbitals, and then in each other functional from the last one's. That aims at the state which grows out of the ground state, though where the hole pulls an empty level down, electrons can drift into it. Charges are Bader's, from critic2, and count the hole's own. They're only a rough guide to a shift, since a hole makes its atom's basin swell, and the border between two atoms of one element moves easily. So a species' gain of Bader electrons overstates what the hole draws from the slab, most of all where its atom is bonded to the surface. A bond here is a distance within about 0.4 Å of the sum of two covalent radii.", "scale": "The calculation gives only differences, so each functional is made to match one measured line of each element, which no shift depends on: N 1s at 405.52 eV in NH3 gas (as given by Jana and Herbert, 2023); C 1s at 290.84 eV in CH4 gas (as given by Wang and Chong, 2025); Si 2p3/2 at 107.1 eV in SiH4 gas (our estimate from the 107.3 eV that Ozaki et al., 2016 give for Si 2p, which we take for the doublet's centre); O 1s at 539.9 eV in H2O gas (as given by Ozaki et al., 2016).", "known_errors": "Our lab check was on OH, water and small molecules on oxides, half of them on TiO₂. r²SCAN missed 14 measured shifts between two lines of one element in one sample by 0.30 eV on average, or 11% of their mean size (HSE06 by 0.31 eV and PBEsol by 0.29 eV), and by 1.1 at most, and had the right sign in 14 of the 14 of 0.2 eV or more. It missed 4 distances between lines of unlike elements by 0.34 eV on average, or 0.16% (HSE06 by 0.26 eV and PBEsol by 0.53 eV), and by 0.5 at most. That met our own marks. It had no case like this one, with such a species on this sort of substrate, so these values' errors may be larger. On the molecules by which we chose the PAW files, r²SCAN's shifts differed on average from those of all-electron PySCF, whose whole core relaxes, by 0.04 eV for N (1%; 8 molecules; 0.02 eV in the final-state part alone), 0.05 eV for C (1%; 10 molecules; 0.03 eV in the final-state part alone), 0.18 eV for Si (7%; 6 molecules; 0.11 eV in the final-state part alone) and 0.03 eV for O (2%; 8 molecules; 0.05 eV in the final-state part alone). In tests on a few insulators and semiconductors, a line moved by 0.03 eV on average and 0.16 at most with the holes twice as far apart, at the same coverage (21 holes, in PBEsol); by 0.03 eV on average and 0.10 at most with a thicker slab (9 holes, in PBEsol); by 0.01 eV on average and 0.08 at most with a finer k-mesh (15 holes, in PBEsol); by 0.03 eV on average and 0.13 at most with a cutoff of 600 eV and exact projectors (9 holes, in r²SCAN). Between our thin slabs of one compound, the distance of the substrate's own lines from each other varies by up to about 0.4 eV (0.7 in SrTiO₃). No shift of a surface species from a free molecule was checked against measurements, and such a one also has the error of the face's vacuum level. The lines are for this coverage, and include the field of the species in the other cells. In three PBEsol tests outside metals, a quarter of the coverage moved a line by 0.14 to 0.37 eV, or 14 to 27% of the species' change to the vacuum level. A line also depends on its structure: bonds 0.02 Å shorter moved one molecule's Hf 4f by 0.22 eV.", "substrate": {"about": "Its own lines are of a hole on one atom near the clean slab's middle, which is only 5 Å under its outermost atoms, moved by their initial-state shifts to the mean of that element's atoms there.", "binding_energy_eV": {"Si 2p3/2": {"r²SCAN": 109.51, "HSE06": 109.57, "PBEsol": 109.25}, "O 1s": {"r²SCAN": 538.8, "HSE06": 538.8, "PBEsol": 538.77}}, "standard_deviation_of_those_atoms'_levels_in_r²SCAN_eV": {"Si": 0.17, "O": 0.17}, "electronic_permittivity_in_the_slab's_middle_in_r²SCAN": 2.3, "change_of_the_vacuum_level_from_the_clean_face's_in_r²SCAN_eV": -0.68}, "lines": [{"line": "N 1s", "atom": "N1", "which_is": "N in triazole, bonded to 2 C, and to Si of the surface", "atoms_like_it_with_itself": 1, "bond_lengths_ang": {"C": [1.32, 1.36], "surface Si": [2.03]}, "height_over_the_clean_face's_outermost_heavy_atom_ang": 0.2, "binding_energy_eV": {"r²SCAN": 406.47, "HSE06": 406.53, "PBEsol": 406.54}, "shifts": [{"from": "free triazole's N bonded to 2 C", "eV": {"r²SCAN": 1.47, "HSE06": 1.48, "PBEsol": 1.43}, "initial-state_part_in_r²SCAN_eV": 2.46, "final-state_part_in_r²SCAN_eV": -0.99}], "in_r²SCAN": {"bader_charge_without_and_with_the_hole_e": [-1.39, -1.21], "species'_gain_of_bader_electrons_with_the_hole": 0.12, "correction_for_the_hole's_images_already_included_eV": 2.42}}, {"line": "C 1s", "atom": "C2", "which_is": "C in triazole, bonded to H and 2 N", "atoms_like_it_with_itself": 1, "bond_lengths_ang": {"H": [1.08], "N": [1.31, 1.36]}, "height_over_the_clean_face's_outermost_heavy_atom_ang": 1.4, "binding_energy_eV": {"r²SCAN": 293.17, "HSE06": 293.28, "PBEsol": 293.13}, "shifts": [{"from": "free triazole's C bonded to H and 2 N (the one at 292.12 eV in r²SCAN, 1.32 and 1.36 Å from its heavy neighbours)", "eV": {"r²SCAN": 1.05, "HSE06": 1.08, "PBEsol": 0.98}, "initial-state_part_in_r²SCAN_eV": 1.84, "final-state_part_in_r²SCAN_eV": -0.79}], "in_r²SCAN": {"bader_charge_without_and_with_the_hole_e": [1.07, -0.18], "species'_gain_of_bader_electrons_with_the_hole": 0.1, "correction_for_the_hole's_images_already_included_eV": 2.48}}, {"line": "C 1s", "atom": "C3", "which_is": "C in triazole, bonded to H and 2 N", "atoms_like_it_with_itself": 1, "bond_lengths_ang": {"H": [1.07], "N": [1.32, 1.33]}, "height_over_the_clean_face's_outermost_heavy_atom_ang": 0.2, "binding_energy_eV": {"r²SCAN": 293.67, "HSE06": 293.82, "PBEsol": 293.6}, "shifts": [{"from": "free triazole's C bonded to H and 2 N (the one at 292.76 eV in r²SCAN, 1.32 and 1.34 Å from its heavy neighbours)", "eV": {"r²SCAN": 0.91, "HSE06": 0.96, "PBEsol": 0.83}, "initial-state_part_in_r²SCAN_eV": 1.81, "final-state_part_in_r²SCAN_eV": -0.9}], "in_r²SCAN": {"bader_charge_without_and_with_the_hole_e": [1.12, -0.14], "species'_gain_of_bader_electrons_with_the_hole": 0.11, "correction_for_the_hole's_images_already_included_eV": 2.43}}, {"line": "N 1s", "atom": "N4", "which_is": "N in triazole, bonded to H, C and N", "atoms_like_it_with_itself": 1, "bond_lengths_ang": {"H": [1.01], "C": [1.33], "N": [1.35]}, "height_over_the_clean_face's_outermost_heavy_atom_ang": 1.4, "binding_energy_eV": {"r²SCAN": 408.51, "HSE06": 408.56, "PBEsol": 408.5}, "shifts": [{"from": "free triazole's N bonded to H, C and N", "eV": {"r²SCAN": 0.87, "HSE06": 0.88, "PBEsol": 0.79}, "initial-state_part_in_r²SCAN_eV": 1.64, "final-state_part_in_r²SCAN_eV": -0.77}], "in_r²SCAN": {"bader_charge_without_and_with_the_hole_e": [-0.9, -1.01], "species'_gain_of_bader_electrons_with_the_hole": 0.1, "correction_for_the_hole's_images_already_included_eV": 2.47}}, {"line": "N 1s", "atom": "N5", "which_is": "N in triazole, bonded to C and N", "atoms_like_it_with_itself": 1, "bond_lengths_ang": {"C": [1.31], "N": [1.35]}, "height_over_the_clean_face's_outermost_heavy_atom_ang": 2.2, "binding_energy_eV": {"r²SCAN": 406.73, "HSE06": 406.81, "PBEsol": 406.77}, "shifts": [{"from": "free triazole's N bonded to C and N", "eV": {"r²SCAN": 0.93, "HSE06": 0.94, "PBEsol": 0.86}, "initial-state_part_in_r²SCAN_eV": 1.66, "final-state_part_in_r²SCAN_eV": -0.73}], "in_r²SCAN": {"bader_charge_without_and_with_the_hole_e": [-0.68, -0.7], "species'_gain_of_bader_electrons_with_the_hole": 0.09, "correction_for_the_hole's_images_already_included_eV": 2.49}}, {"line": "Si 2p3/2", "atom": "Si6", "which_is": "surface Si bonded to F and 3 O, and to N of the species", "atoms_like_it_with_itself": 1, "bond_lengths_ang": {"F": [1.6], "O": [1.66, 1.67, 1.68], "species N": [2.03]}, "height_over_the_clean_face's_outermost_heavy_atom_ang": -1.4, "binding_energy_eV": {"r²SCAN": 109.54, "HSE06": 109.61, "PBEsol": 109.25}, "shifts": [{"from": "the substrate's own line", "eV": {"r²SCAN": 0.03, "HSE06": 0.04, "PBEsol": 0.0}, "initial-state_part_in_r²SCAN_eV": 0.07, "final-state_part_in_r²SCAN_eV": -0.04}], "in_r²SCAN": {"bader_charge_without_and_with_the_hole_e": [3.25, 3.46], "correction_for_the_hole's_images_already_included_eV": 2.23}}], "agreement_of_the_functionals": {"shifts_whose_sign_they_agree_on": 5, "shifts_whose_sign_they_disagree_on": 0, "other_shifts_within_0.1_eV_of_zero_in_one_or_more": 1, "their_mean_span": "0.08 eV, or 9% of the shifts' mean size"}, "clean_face's_top_atoms'_binding_energies_in_r²SCAN_eV": ["Si bonded to F and 3 O, 1.6 Å deep: 109.78", "Si bonded to 2 F and 2 O, 1.5 Å deep: 110.30", "Si bonded to 4 O, 2.1 Å deep: 109.64"], "structure": {"about": "In Å, with z along the outward normal. The atoms with lines are numbered, and the rest of the species and the slab's nearest atoms follow.", "cell_ang": [[12.048, 0.0, 0.0], [-0.184, 12.041, 0.0], [0.0, 0.0, 23.0]], "atoms": ["N1 0.00 0.00 0.00", "C2 -0.42 0.40 1.23", "C3 -0.03 -1.32 0.05", "N4 -0.46 -1.68 1.26", "N5 -0.71 -0.60 2.03", "Si6 0.50 1.23 -1.53", "H -0.51 1.43 1.52", "H 0.21 -2.00 -0.75", "H -0.61 -2.61 1.62", "F 1.63 1.77 -0.54", "O -1.00 1.88 -1.28", "O 0.88 2.27 -2.78", "O 0.88 -0.21 -2.31", "O 0.14 -4.64 -1.28", "O 2.52 -3.54 -0.86", "F -2.44 -0.85 -1.35", "Si 1.89 -0.78 -3.44", "Si 0.70 2.88 -4.22", "Si -2.40 2.64 -1.41", "Si 1.74 -4.89 -1.34", "O 2.80 -2.04 -2.94", "O 2.82 0.43 -3.90", "F -2.62 3.60 -0.19", "O -1.85 1.51 -4.11"]}, "run_times": ["the ground state of a slab in VASP, in PBEsol and then r²SCAN and then HSE06, with its answer to a field (103 atoms): 953 s on 16 vCPUs (Intel Xeon).", "a core hole of a slab in VASP, in PBEsol and then r²SCAN and then HSE06, 6 runs (103 atoms): 447 to 717 s each on 16 vCPUs (AMD EPYC, Intel Xeon)."]}